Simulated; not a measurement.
{"formula": "La2RhPdP2O2", "space_group": "P-4m2", "property": "Bader charges", "method": {"name": "r²SCAN, with Bader's analysis of the density", "program": "our DFT code", "known_error": "In our tests on over 100 crystals, our DFT code's and VASP's mean charges of an element differed by 0.01 e in the median, and by about 0.3 e at most, in perchlorates, where our DFT code's match a calculation with all the electrons."}, "notes": ["A Bader charge is not an oxidation state: in a salt it's usually smaller, and in an alloy it also counts how the atoms share the space.", "Our own script averages the atoms' charges, and gives any maximum of the density on a bond between two like atoms of a non-metal or metalloid to those atoms.", "Electrons between the atoms, as in an electride, count as an atom's unless the density has a maximum there."], "values": {"mean_charges_e": {"La": 2.01, "Rh": -0.21, "Pd": -0.2, "P": -0.46, "O": -1.35}, "mean_basin_volumes_Å3": {"La": 19.5, "Rh": 17.8, "Pd": 17.4, "P": 20.4, "O": 13.6}}, "structure": {"cell": {"a": 4.12, "c": 8.381}, "sites": [["La", "2g", 0, 0.5, 0.357], ["Rh", "1a", 0, 0, 0], ["Pd", "1b", 0.5, 0.5, 0], ["P", "2g", 0, 0.5, 0.8597], ["O", "1c", 0.5, 0.5, 0.5], ["O", "1d", 0, 0, 0.5]], "relaxed_in": "r²SCAN", "starting_structure": "a calculated one from the Open Quantum Materials Database"}, "ground_state": {"method": "r²SCAN", "program": "our DFT code", "energy_above_hull_meV_per_atom": 25, "magnetic_order": "none"}, "run_times": {"this_property": ["Our DFT code, r²SCAN single point with Bader charges (8 atoms, 576 k-points): 35 s on 4 vCPUs (AMD EPYC)."]}}